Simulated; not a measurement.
{"title": "Zn dissolved in TiB₂", "series": ["Guests in TiB₂, between the sites", "Guests in TiB₂, on the B site", "Guests in TiB₂, on the Ti site", "Zn in conducting borides, oxides and phosphides, between the sites", "Zn in conducting borides, oxides and phosphides, on a metal's site", "Zn in conducting borides, oxides and phosphides, on a non-metal's site"], "method": "Plane-wave PAW DFT in our DFT code, in a neutral periodic cell of the ideal crystal, of fixed size, at 0 K, with no zero-point energy or spin–orbit coupling. The learned potential PET-OMat-S 1.0 proposed starting structures, and gives none of the values. r²SCAN relaxed them with quicker settings: a 2×2×2 k-mesh, a smearing of 0.2 eV, coarser grids, larger cores for a host's late metals, and plane waves that fade out around 390 eV. r²SCAN's energies are single points at those structures, on a 6×6×5 mesh (interpolated from a coarser one) with that cutoff at 390 eV and a search for lower electronic and magnetic states, and are extrapolated from a smearing of 0.1 eV to none. PBEsol, RPBE and optB86b-vdW gave single points on the coarse mesh, with spin only where r²SCAN has moments and with those structures stretched to each one's own lattice, and take r²SCAN's correction for the mesh.", "definitions": "A solution energy is that of putting one guest atom in the crystal, and is positive where that costs energy. The guest comes from hexagonal close-packed Zn. A removed host atom goes to a reservoir at either of two limits. Each is where the host meets that pure element (hexagonal close-packed Ti; α-rhombohedral B) or, if that comes first, where the other element's vacancies cost nothing. Each method has its own limits, which are named as in r²SCAN. These are outer bounds, which ignore antisites, the host's other compounds and any that the guest would form. A relaxation volume is by how much the defect would swell the crystal at a fixed shape (which the bulk modulus also assumes), from the cell's pressure. The strain energy is roughly what that swelling would take off the solution energy, and hasn't been taken off. A route's highest saddle includes the making of any vacancy, and so is its activation energy in equilibrium, along its easiest direction. Routes and sites that aren't listed aren't compared, and may be lower.", "known_errors": "These solution energies haven't been checked against measurements. Interstitials' barriers in compounds haven't been checked against measurements. In compounds, activation energies were on average 51% off the measured ones, and 9 of 10 were too high. That misses our mark for the values. In tests, a final mesh 1.6 times as dense moved 9 solution energies by 0.03 eV on average (0.9% of their size, and 0.06 eV at most). Cells of twice the size moved 15 solution energies by 0.05 eV on average (1.4% of their size, and 0.19 eV at most). VASP in our DFT code's place moved 9 solution energies by 0.01 eV on average (0.3% of their size, and 0.03 eV at most).", "doubts": ["Some of these results are doubtful; see the notes after them."], "host": {"name": "TiB₂", "structure": "AlB₂ type", "space_group": "P6/mmm (191)", "r²SCAN lattice constants, Å": [3.025, 3.025, 3.222], "r²SCAN bulk modulus, GPa": 263, "supercell": "192 sites, at least 12.1 Å from their images", "formation energy, eV per atom": {"r²SCAN": -1.12, "PBEsol": -1.13, "RPBE": -1.04, "optB86b-vdW": -1.1}, "r²SCAN mean Bader charges, e": {"Ti": 1.54, "B": -0.77}, "r²SCAN chemical potentials, in eV from the pure elements'": {"Ti-rich": {"Ti": 0.0, "B": -1.68}, "B-rich": {"Ti": -3.36, "B": 0.0}}}, "sites": {"on the Ti site": {"solution energy, eV": {"against pure Ti": {"r²SCAN": 5.01, "PBEsol": 5.1, "RPBE": 4.82, "optB86b-vdW": 4.99}, "Ti-rich": {"r²SCAN": 5.01, "PBEsol": 5.1, "RPBE": 4.82, "optB86b-vdW": 4.99}, "B-rich": {"r²SCAN": 1.65, "PBEsol": 1.71, "RPBE": 1.71, "optB86b-vdW": 1.7}}, "agreement": "r²SCAN, PBEsol, RPBE and optB86b-vdW put its value against pure Ti from 4.82 to 5.10 eV, a spread of 6% of r²SCAN's value.", "in r²SCAN": {"guest's nearest atoms' distances, Å": {"B": [2.39, 2.39, 2.39, 2.39, 2.39, 2.39, 2.39, 2.4, 2.4, 2.4, 2.4, 2.4], "Ti": [3.01, 3.01, 3.01, 3.02, 3.02, 3.02]}, "guest's Bader charge, e": 0.92, "guest's Bader volume, Å³": 8.8, "guest's moment, μB": 0.0, "relaxation volume, Å³": 1.3, "those distances in the perfect crystal, Å": {"B": [2.38, 2.38, 2.38, 2.38, 2.38, 2.38, 2.38, 2.38, 2.38, 2.38, 2.38, 2.38], "Ti": [3.02, 3.02, 3.02, 3.02, 3.02, 3.02]}, "guest's distance from the site, Å": 0.01, "largest move of a host atom, Å": 0.03, "strain energy of the fixed cell, eV": 0.0, "atoms around the guest (x y z from it, Å)": "B -1.51 -0.87 1.63; B 0.00 -1.74 1.63; B -1.51 -0.87 -1.64; B 0.00 -1.74 -1.64; B -1.51 0.88 1.63; B 1.52 -0.87 1.63; B -1.51 0.88 -1.64; B 0.00 1.75 1.63; B 1.52 -0.87 -1.64; B 1.52 0.88 1.63; B 0.00 1.75 -1.64; B 1.52 0.88 -1.64; Ti -1.50 -2.60 0.00; Ti -3.01 0.01 0.00; Ti 1.51 -2.60 0.00; Ti -1.50 2.62 0.00; Ti 3.02 0.01 0.00; Ti 1.51 2.61 0.00; Ti 0.00 0.01 3.25; Ti 0.01 0.01 -3.26"}}, "on the B site": {"solution energy, eV": {"against pure B": {"r²SCAN": 4.06, "PBEsol": 4.11, "RPBE": 4.16, "optB86b-vdW": 4.11}, "Ti-rich": {"r²SCAN": 2.38, "PBEsol": 2.41, "RPBE": 2.6, "optB86b-vdW": 2.46}, "B-rich": {"r²SCAN": 4.06, "PBEsol": 4.11, "RPBE": 4.16, "optB86b-vdW": 4.11}}, "agreement": "r²SCAN, PBEsol, RPBE and optB86b-vdW put its value against pure B from 4.06 to 4.16 eV, a spread of 2% of r²SCAN's value.", "in r²SCAN": {"guest's nearest atoms' distances, Å": {"B": [1.92, 1.92, 1.92], "Ti": [2.45, 2.45, 2.45, 2.45, 2.45, 2.45]}, "guest's Bader charge, e": -0.6, "guest's Bader volume, Å³": 11.5, "guest's moment, μB": 0.0, "relaxation volume, Å³": 10.3, "those distances in the perfect crystal, Å": {"B": [1.75, 1.75, 1.75]}, "guest's distance from the site, Å": 0.0, "largest move of a host atom, Å": 0.17, "strain energy of the fixed cell, eV": 0.05, "atoms around the guest (x y z from it, Å)": "B -1.66 0.96 0.00; B 1.66 0.96 0.00; B 0.00 -1.92 0.00; Ti 0.00 1.81 1.65; Ti 1.57 -0.90 1.65; Ti -1.57 -0.91 1.65; Ti -1.57 -0.90 -1.65; Ti 1.57 -0.90 -1.65; Ti 0.00 1.81 -1.65; B 3.06 0.00 0.00; B -3.06 0.00 0.00; B -1.53 2.65 0.00; B 1.53 -2.65 0.00; B 1.53 2.65 0.00; B -1.53 -2.65 0.00; B 0.00 0.00 3.20; B 0.00 0.00 -3.20"}}, "added, as an interstitial": {"solution energy, eV": {"r²SCAN": 8.92, "PBEsol": 8.77, "RPBE": 8.78, "optB86b-vdW": 8.76}, "agreement": "r²SCAN, PBEsol, RPBE and optB86b-vdW put it from 8.76 to 8.92 eV, a spread of 2% of r²SCAN's value.", "in r²SCAN": {"form": "The guest is on a site of B, 0.03 Å from its centre. An atom of B (2.0 Å from the guest) lies off the sites, 1.7 Å from an atom of B.", "guest's nearest atoms' distances, Å": {"B": [1.92, 1.94, 1.94, 2.02], "Ti": [2.43, 2.46, 2.48, 2.48]}, "guest's Bader charge, e": -0.34, "guest's Bader volume, Å³": 10.8, "guest's moment, μB": 0.0, "relaxation volume, Å³": 19.1, "atoms around the guest (x y z from it, Å)": "B 0.00 1.92 -0.01; B 1.69 -0.95 0.04; B -1.69 -0.95 0.04; B 0.00 1.18 -1.64; Ti 0.00 -1.81 -1.63; Ti 0.00 -1.80 1.67; Ti -1.57 0.91 1.68; Ti 1.57 0.91 1.68; Ti 1.88 0.88 -1.60; Ti -1.88 0.88 -1.60; B 1.54 -2.64 0.03; B -1.54 -2.64 0.03; B 1.57 2.66 0.06; B -1.57 2.66 0.06; B -3.10 -0.01 0.08; B 3.10 -0.01 0.08; B 0.00 0.04 -3.11; B 0.00 0.01 3.23; B 0.00 -3.49 0.03", "strain energy of the fixed cell, eV": 0.18}}}, "compared": {"Ti-rich": {"lowest of these sites": {"r²SCAN": "B site", "PBEsol": "B site", "RPBE": "B site", "optB86b-vdW": "B site"}, "each route's highest saddle over the guest on its lowest site, eV": {"as an interstitial": {"r²SCAN": 8.42, "PBEsol": 8.25, "RPBE": 8.02, "optB86b-vdW": 8.09}, "by Ti vacancies": {"r²SCAN": 12.99, "PBEsol": 13.57, "RPBE": 12.06, "optB86b-vdW": 12.88}}, "lowest of these routes": {"r²SCAN": "as an interstitial", "PBEsol": "as an interstitial", "RPBE": "as an interstitial", "optB86b-vdW": "as an interstitial"}}, "B-rich": {"lowest of these sites": {"r²SCAN": "Ti site", "PBEsol": "Ti site", "RPBE": "Ti site", "optB86b-vdW": "Ti site"}, "each route's highest saddle over the guest on its lowest site, eV": {"as an interstitial": {"r²SCAN": 9.15, "PBEsol": 8.95, "RPBE": 8.91, "optB86b-vdW": 8.85}, "by Ti vacancies": {"r²SCAN": 6.99, "PBEsol": 7.49, "RPBE": 6.74, "optB86b-vdW": 7.07}}, "lowest of these routes": {"r²SCAN": "by Ti vacancies", "PBEsol": "by Ti vacancies", "RPBE": "by Ti vacancies", "optB86b-vdW": "by Ti vacancies"}}}, "notes_on_the_results": {"doubts": ["In r²SCAN the guest and a vacancy on the Ti sites still repel by 0.27 eV when 5.24 Å apart. If that comes from the cell's size, that site's solution, binding and activation energies are off by up to as much.", "The route as an interstitial has doubts, which its own record lists.", "The route by Ti vacancies has doubts, which its own record lists."]}, "run_times": ["r²SCAN relaxation of the perfect supercell, in our DFT code (192 atoms): 76 s on 16 vCPUs (AMD EPYC).", "r²SCAN single points at the full cutoff, on the fine mesh with a search for lower electronic states, and on the coarse mesh, in our DFT code (192 atoms): 831 s on 16 vCPUs (Intel Xeon).", "single points in PBEsol, RPBE, optB86b-vdW, in our DFT code (192 atoms): 170 s on 8 vCPUs (AMD EPYC).", "relaxations of a reference crystal or molecule in each functional, in our DFT code, 8 runs (2 to 36 atoms): 5 to 49 s each on 8 vCPUs (AMD EPYC).", "a search for single sites' forms with the learned potential PET-OMat-S 1.0, which only proposes structures, 2 runs (192 atoms): 70 to 71 s each on 4 vCPUs (Intel Xeon).", "r²SCAN relaxations of one site, in our DFT code, 2 runs (192 atoms): 111 to 217 s each on 8 vCPUs (AMD EPYC 9755).", "r²SCAN single points at the full cutoff, on the fine mesh with a search for lower electronic states, and on the coarse mesh, in our DFT code, 6 runs (192 to 193 atoms): 29 to 55 s each on one H100.", "single points in PBEsol, RPBE, optB86b-vdW, in our DFT code, 3 runs (192 to 193 atoms): 11 to 28 s each on one H100.", "a search for forms and paths with the learned potential PET-OMat-S 1.0, which only proposes structures (193 atoms): 2,136 s on 8 vCPUs (AMD EPYC).", "a stretch of the search for the lowest path, which is many r²SCAN relaxations and elastic bands, in our DFT code (193 atoms): 345 s on one H100."]}